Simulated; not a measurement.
{"formula": "CuAu2InO6", "space_group": "C2/c", "property": "electric field gradients and quadrupole couplings", "method": {"name": "r²SCAN+U+rVV10 (U = 3 eV on Cu)", "program": "dft", "known_error": "These runs use the DFT code's usual PAW data, as the ground state did."}, "notes": ["The gradients are for atoms at rest. Vzz is the tensor's principal value of largest size. A coupling is the size of eQVzz/h, for the isotope's tabulated quadrupole moment Q (Stone, IAEA, INDC(NDS)-0833, 2021). A site's number counts its element's sites in the structure's order.", "Spin–orbit coupling is left out, which can move the gradients at and beside Au and In. In our tests it moved some heavy elements' by next to nothing, and Bi's in Bi₂Se₃ by over half."], "structure": {"cell": {"a": 11.457, "b": 6.512, "c": 7.003, "beta": 103.88}, "sites": [["Cu", "4e", 0, 0.1211, 0.25], ["Au", "8f", 0.2469, 0.3653, 0.2445], ["In", "4e", 0, 0.6303, 0.25], ["O", "8f", 0.0691, 0.3318, 0.1351], ["O", "8f", 0.0792, 0.0898, 0.6484], ["O", "8f", 0.1953, 0.3879, 0.8589]], "relaxed_in": "r²SCAN+U+rVV10 (U = 3 eV on Cu)", "starting_structure": "a calculated one from the Alexandria database"}, "values": {"sites": {"Cu": {"Vzz_1e21_V_per_m2": -13.4, "asymmetry": 0.14, "isotope": "63Cu", "quadrupole_coupling_size_MHz": 71.4, "highest_NQR_line_MHz": 35.8}, "Au": {"Vzz_1e21_V_per_m2": 18.9, "asymmetry": 0.48, "Vzz_axis": "at 77° to its shortest bond (to O)", "isotope": "197Au", "quadrupole_coupling_size_MHz": 250, "highest_NQR_line_MHz": 130}, "In": {"Vzz_1e21_V_per_m2": 19.0, "asymmetry": 0.28, "isotope": "115In", "quadrupole_coupling_size_MHz": 354, "highest_NQR_line_MHz": 58.6}, "O1": {"Vzz_1e21_V_per_m2": -11.8, "asymmetry": 0.36, "isotope": "17O", "quadrupole_coupling_size_MHz": 7.33, "highest_NQR_line_MHz": 2.15}, "O2": {"Vzz_1e21_V_per_m2": -12.3, "asymmetry": 0.74, "isotope": "17O", "quadrupole_coupling_size_MHz": 7.58, "highest_NQR_line_MHz": 2.09}, "O3": {"Vzz_1e21_V_per_m2": -11.6, "asymmetry": 0.53, "isotope": "17O", "quadrupole_coupling_size_MHz": 7.2, "highest_NQR_line_MHz": 2.06}}}, "ground_state": {"method": "r²SCAN+U+rVV10", "program": "dft", "energy_above_hull_meV_per_atom": 64, "magnetic_order": "none"}, "notes_on_the_results": {"notes": ["By Löwdin's projections in the DFT code, Au's d orbitals hold 8.96 electrons, and dxy + dx²−y² − (dxz + dyz)/2 − dz² is −0.47, with z along the axis of Vzz. These counts move charge from anions to cations, so they compare only between sites with like neighbours, and to about 0.03 electron. A positive imbalance makes Vzz more positive, but uneven p orbitals, which aren't counted, often outweigh it.", "The gradient at Au is less sure than the known error says. Those of linear gold(I) were 11 to 38% too small, and those of square-planar gold(III) up to 1.9 mm/s off, most of all where the measured one is near zero.", "The remaining notes are on the crystal's structure and ground state.", "r²SCAN+U+rVV10 puts Cu's and Ag's filled d levels too high, so such a compound's gap is typically 0.8 to 1.5 eV too narrow, and can close."]}, "run_times": {"this_property": ["r²SCAN+U+rVV10 single point with electric field gradients (20 atoms, 180 k-points): 2.4 min on 4 vCPUs (Intel Xeon).", "r²SCAN+U+rVV10 single point (20 atoms, 180 k-points): 26 s on 16 vCPUs (AMD EPYC).", "Together these used 16 vCPU-minutes."]}}